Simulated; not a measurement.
{"formula": "La4FeSb2Se10", "space_group": "Pbcm", "property": "a calculation that gave no result", "of": "relaxed structure and ground state", "method": {"name": "AM05", "program": "VASP 6.6.1", "in_general": "The crystal is relaxed with density functional theory in VASP, a plane-wave PAW code, using AM05, a GGA functional, with spin. DFT starts from a learned potential's guess (PET-MAD or PET-OMat) where that lies near the starting structure, and from the starting structure too where the guess goes far. A few collinear magnetic orders are tried wherever a moment survives, and the relaxation keeps the starting symmetry unless such an order lowers it. All this is at 0 K, for perfectly ordered crystals, without zero-point energy, spin–orbit coupling, a Hubbard U or long-range dispersion forces. VASP gives the energies, forces and stresses, and our own optimiser moves the atoms and the cell, with the stress corrected for the finite cutoff."}, "notes": ["Its times may leave out other runs that it had begun."], "structure": {"relaxed_in": null, "starting_structure": "a measured one from the Crystallography Open Database", "before_relaxation": {"space_group": "Pbcm", "cell": {"a": 15.596, "b": 7.869, "c": 13.96}, "sites": [["La", "4c", 0.1208, 0.25, 0], ["La", "4c", 0.6236, 0.25, 0], ["La", "4d", 0.188, 0.6262, 0.25], ["La", "4d", 0.4354, 0.371, 0.25], ["Fe", "4c", 0.3764, 0.25, 0], ["Sb", "4d", 0.034, 0.9507, 0.25], ["Sb", "4d", 0.2842, 0.0493, 0.25], ["Se", "4d", 0.1292, 0.2439, 0.25], ["Se", "4d", 0.3706, 0.7579, 0.25], ["Se", "8e", 0.0444, 0.5813, 0.1029], ["Se", "8e", 0.207, 0.5836, 0.6026], ["Se", "8e", 0.2885, 0.0756, 0.6027], ["Se", "8e", 0.4652, 0.0824, 0.1061]]}}, "notes_on_the_results": {"notes": ["It was stopped before it finished."]}, "run_times": {"this_calculation": ["The learned potential PET-OMat, first guess at the structure, which DFT may not use (68 atoms): 9 s on 4 vCPUs (AMD EPYC).", "VASP, AM05 single point (68 atoms, 4 k-points, spin-polarised, light settings): 3.4 h on 32 vCPUs (AMD EPYC).", "The learned potential PET-OMat, finite-difference Hessian to precondition DFT's relaxation (68 atoms): 22 s on 4 vCPUs (AMD EPYC).", "VASP, AM05 relaxation, unfinished (68 atoms, 16 k-points, spin-polarised): 5.0 h on 32 vCPUs (AMD EPYC).", "Together these used 270 vCPU-hours."]}}